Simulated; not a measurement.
{"formula": "Zr2NiSi", "space_group": "P2_1/m", "property": "plasma frequency and Fermi velocity", "method": {"name": "r²SCAN", "program": "The DFT code and BoltzTraP2 26.3.1", "known_error": "In our tests on 28 metals, its plasma frequencies missed the measured ones by 13% in the median and were mostly too high, most of all in the magnets Fe and FeSn, at 1.7 and 2.6 times the measured."}, "notes": ["BoltzTraP2 interpolated the bands from 418 irreducible k-points. The sums over the Fermi surface are at 300 K, without spin–orbit coupling. The plasma frequency is Drude's, unscreened. All electrons are taken to have one mean free path λ, which isn't calculated. Correlations that make electrons heavier are left out."], "values": {"plasma_frequency_eV": 3.22, "rms_fermi_velocity_1e5_m_per_s": 2.98, "resistivity_times_mean_free_path_1e-16_ohm_m2": 15.2, "lowest_plasma_frequency_eV": 2.55, "highest_plasma_frequency_eV": 3.9, "resistivity_times_mean_free_path_along_best_axis_1e-16_ohm_m2": 10.9, "resistivity_times_mean_free_path_along_worst_axis_1e-16_ohm_m2": 23.4}, "structure": {"cell": {"a": 5.374, "b": 3.695, "c": 7.537, "beta": 110.97}, "sites": [["Zr", "2e", 0.2109, 0.25, 0.4368], ["Zr", "2e", 0.2132, 0.25, 0.9178], ["Ni", "2e", 0.6429, 0.25, 0.2928], ["Si", "2e", 0.6504, 0.25, 0.7893]], "relaxed_in": "r²SCAN", "starting_structure": "a calculated one from the Alexandria database"}, "ground_state": {"method": "r²SCAN", "program": "dft", "energy_above_hull_meV_per_atom": 47, "magnetic_order": "none"}, "notes_on_the_results": {"notes": ["The plasma frequency is 3.90 eV along b, 3.05 at 20° from a and 2.55 at 20° from the normal to the ab plane, with a root mean square of 3.22. On their own k-mesh, these sums have 0.78 states per eV and atom at the Fermi level.", "The resistivity times λ is 10.9 × 10⁻¹⁶ Ω m² along b, 16.1 at 14° from a and 23.4 at 14° from the normal to the ab plane, with a harmonic mean of 15.2."]}, "run_times": {"this_property": ["r²SCAN single point with band energies, 3 runs (8 atoms, 324 k-points): from 9 s (bands at 160 k-points) to 12 s (bands at 320 k-points) on 16 vCPUs (AMD EPYC), summing to 33 s.", "BoltzTraP2, band interpolation and Boltzmann transport, 2 runs (8 atoms, 8 bands): 3 s (160 irreducible k-points) and 4 s (418 irreducible k-points) on 4 vCPUs (Intel Xeon).", "Together these used 9.3 vCPU-minutes."]}}